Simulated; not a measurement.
{"formula": "BaO", "space_group": "P6_3/mmc", "property": "band gap", "method": {"name": "HSE06, without phonons or spin–orbit coupling, but for the values that name the coupling", "program": "dft", "known_error": "In our tests on 150 semiconductors to which it gave 1 to 4 eV, HSE06 missed the measured gap by 0.3 eV on average, and was up to about 1 eV too narrow in ionic ones."}, "notes": ["In our tests on 16 gaps under 4 eV, HSE06 with the coupling was 0.2 eV narrower than measured on average, and it can be 1 eV narrower in an ionic crystal.", "Coordinates of k are in the reciprocal axes of the conventional cell."], "values": {"band_gap_eV": 3.68, "gap_type": "direct", "valence_top_at": "M", "conduction_bottom_at": "M", "least_direct_gap_eV": 3.68, "band_gap_with_spin_orbit_eV": 3.63}, "measured": ["Measured on BaO (Fm-3m): band gap 4.2 eV (single crystal).", "Measured on BaO (Fm-3m): band gap 3.8 eV.", "Measured on BaO (NaCl type, Fm-3m): smallest direct gap 3.98 eV (single crystal, 2 K, direct gap at X point)."], "structure": {"cell": {"a": 3.865, "c": 52.048}, "sites": [["Ba", "2a", 0, 0, 0], ["Ba", "2c", "1/3", "2/3", 0.25], ["Ba", "4e", 0, 0, 0.1252], ["Ba", "4f", "1/3", "2/3", 0.0626], ["Ba", "4f", "1/3", "2/3", 0.6874], ["O", "4e", 0, 0, 0.2184], ["O", "4f", "1/3", "2/3", 0.1563], ["O", "4f", "1/3", "2/3", 0.531], ["O", "4f", "1/3", "2/3", 0.5942]], "relaxed_in": "r²SCAN", "starting_structure": "a calculated one from the Materials Project"}, "ground_state": {"method": "r²SCAN", "program": "dft", "energy_above_hull_meV_per_atom": 10, "band_gap_eV": 2.74, "magnetic_order": "none"}, "notes_on_the_results": {"notes": ["The valence bands are as high at a point near k = (0.38, 0.25, 0), to within 0.01 eV.", "The gap with spin–orbit coupling is HSE06's, less the 0.05 eV that the coupling takes from the gap in r²SCAN on this structure.", "The remaining notes are on the crystal's structure and ground state.", "The crystal's relaxation began in space group Cmcm with 32 atoms in the primitive cell, and ended within 0.03 Å of the higher symmetry of space group P6_3/mmc.", "The crystal lies 10 meV per atom above another structure of this formula, a measured one (COD 9008599) in space group Fm-3m."]}, "run_times": {"this_property": ["HSE06 single point with band energies (32 atoms, 27 k-points, bands at 7 k-points): 52 s on 32 vCPUs (AMD EPYC).", "r²SCAN+SOC single point with band energies (32 atoms, 36 k-points, with a search for the band edges over many further k-points): 74 s on 16 vCPUs (AMD EPYC).", "Together these used 47 vCPU-minutes.", "Of these, the runs added for a study of the band edges with spin–orbit coupling (methods run: r²SCAN+SOC) used 20 vCPU-minutes.", "A calculation may also rest on runs that weren't added for it."]}}